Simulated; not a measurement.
{"series": "The antiphase boundary on (1 1 0), with the vector 1/2[1 -1 1], in CsCl type conductors", "what_changes": "the conductor", "about": "These values are gathered from the members' own records, and the series may have further members that aren't given here. A pair of members is compared in the methods that have both. The methods disagree on it if two put it in opposite orders, each by more than any stated margin, and it's otherwise too close to tell if one is within that margin. Signs are counted likewise. A percentage is null where the mean size is within the margin. Agreement between methods doesn't show that they're right.", "quantities": [{"quantity": "the specific resistance at 300 K, in fΩ m²", "methods_and_checks": [{"for": ["CoAl (CsCl type), where it slid into another fault, of about [0.64 -0.64 0.5]"], "about": "A resistance is from the Landauer transmission, and leaves out the perfect crystals' ballistic one. We found no usable measurement of the resistance of a boundary or fault in such a compound. On elemental metals' clean boundaries this method missed its lab check, as in earlier studies, since real polycrystals resisted up to several times as much. These energies haven't been compared with measurements."}, {"for": ["IrAl (CsCl type), where it slid into another fault, of about [0.67 -0.67 0.5]", "NiAl (CsCl type), where it slid into another fault, of about [0.7 -0.7 0.5]", "OsAl (CsCl type), where it slid into another fault, of about [0.65 -0.65 0.5]", "RhAl (CsCl type), where it slid into another fault, of about [0.7 -0.7 0.5]", "RuAl (CsCl type), where it slid into another fault, of about [0.63 -0.63 0.5]", "ScAl (CsCl type)"], "about": "Plane-wave DFT, of a sharp fault that r²SCAN relaxed. A resistance is from the Landauer transmission, and leaves out the perfect crystals' ballistic one. We found no usable measurement of the resistance of a boundary or fault in such a compound. On elemental metals' clean boundaries this method missed its lab check, as in earlier studies, since real polycrystals resisted up to several times as much. These energies haven't been compared with measurements."}], "members": [{"member": "CoAl (CsCl type), where it slid into another fault, of about [0.64 -0.64 0.5]"}, {"member": "IrAl (CsCl type), where it slid into another fault, of about [0.67 -0.67 0.5]", "note": "Its two sides slid by a further 0.7 Å, so its vector is now about [0.67 -0.67 0.5] in the conventional cell's three vectors, and its values aren't those of the ideal antiphase boundary.", "r²SCAN": 8.12, "PBEsol": 6.98, "LAK": 11.1, "PBEsol+SOC": 9.36}, {"member": "NiAl (CsCl type), where it slid into another fault, of about [0.7 -0.7 0.5]", "note": "Its two sides slid by a further 0.8 Å, so its vector is now about [0.7 -0.7 0.5] in the conventional cell's three vectors, and its values aren't those of the ideal antiphase boundary.", "r²SCAN": 0.368, "PBEsol": 0.344, "LAK": 0.407}, {"member": "OsAl (CsCl type), where it slid into another fault, of about [0.65 -0.65 0.5]", "note": "Its two sides slid by a further 0.6 Å, so its vector is now about [0.65 -0.65 0.5] in the conventional cell's three vectors, and its values aren't those of the ideal antiphase boundary.", "r²SCAN": 1.47, "PBEsol": 1.37, "LAK": 1.55, "PBEsol+SOC": 1.6}, {"member": "RhAl (CsCl type), where it slid into another fault, of about [0.7 -0.7 0.5]", "note": "Its two sides slid by a further 0.8 Å, so its vector is now about [0.7 -0.7 0.5] in the conventional cell's three vectors, and its values aren't those of the ideal antiphase boundary.", "r²SCAN": 3.43, "PBEsol": 3.31, "LAK": 3.68}, {"member": "RuAl (CsCl type), where it slid into another fault, of about [0.63 -0.63 0.5]", "note": "Its two sides slid by a further 0.6 Å, so its vector is now about [0.63 -0.63 0.5] in the conventional cell's three vectors, and its values aren't those of the ideal antiphase boundary.", "r²SCAN": 1.69, "PBEsol": 1.57, "LAK": 1.82}, {"member": "ScAl (CsCl type)", "r²SCAN": 3.88, "PBEsol": 4.09, "LAK": 3.91}]}, {"quantity": "the energy, in J/m²", "methods_and_checks": [{"for": ["CoAl (CsCl type), where it slid into another fault, of about [0.64 -0.64 0.5]"], "about": "A resistance is from the Landauer transmission, and leaves out the perfect crystals' ballistic one. We found no usable measurement of the resistance of a boundary or fault in such a compound. On elemental metals' clean boundaries this method missed its lab check, as in earlier studies, since real polycrystals resisted up to several times as much. These energies haven't been compared with measurements."}, {"for": ["IrAl (CsCl type), where it slid into another fault, of about [0.67 -0.67 0.5]", "NiAl (CsCl type), where it slid into another fault, of about [0.7 -0.7 0.5]", "OsAl (CsCl type), where it slid into another fault, of about [0.65 -0.65 0.5]", "RhAl (CsCl type), where it slid into another fault, of about [0.7 -0.7 0.5]", "RuAl (CsCl type), where it slid into another fault, of about [0.63 -0.63 0.5]", "ScAl (CsCl type)"], "about": "Plane-wave DFT, of a sharp fault that r²SCAN relaxed. A resistance is from the Landauer transmission, and leaves out the perfect crystals' ballistic one. We found no usable measurement of the resistance of a boundary or fault in such a compound. On elemental metals' clean boundaries this method missed its lab check, as in earlier studies, since real polycrystals resisted up to several times as much. These energies haven't been compared with measurements."}], "members": [{"member": "CoAl (CsCl type), where it slid into another fault, of about [0.64 -0.64 0.5]"}, {"member": "IrAl (CsCl type), where it slid into another fault, of about [0.67 -0.67 0.5]", "note": "Its two sides slid by a further 0.7 Å, so its vector is now about [0.67 -0.67 0.5] in the conventional cell's three vectors, and its values aren't those of the ideal antiphase boundary.", "r²SCAN": 0.579, "PBEsol": 0.527, "RPBE": 0.44}, {"member": "NiAl (CsCl type), where it slid into another fault, of about [0.7 -0.7 0.5]", "note": "Its two sides slid by a further 0.8 Å, so its vector is now about [0.7 -0.7 0.5] in the conventional cell's three vectors, and its values aren't those of the ideal antiphase boundary.", "r²SCAN": 0.548, "PBEsol": 0.516, "RPBE": 0.448}, {"member": "OsAl (CsCl type), where it slid into another fault, of about [0.65 -0.65 0.5]", "note": "Its two sides slid by a further 0.6 Å, so its vector is now about [0.65 -0.65 0.5] in the conventional cell's three vectors, and its values aren't those of the ideal antiphase boundary.", "r²SCAN": 0.316, "PBEsol": 0.306, "RPBE": 0.266}, {"member": "RhAl (CsCl type), where it slid into another fault, of about [0.7 -0.7 0.5]", "note": "Its two sides slid by a further 0.8 Å, so its vector is now about [0.7 -0.7 0.5] in the conventional cell's three vectors, and its values aren't those of the ideal antiphase boundary.", "r²SCAN": 0.751, "PBEsol": 0.699, "RPBE": 0.598}, {"member": "RuAl (CsCl type), where it slid into another fault, of about [0.63 -0.63 0.5]", "note": "Its two sides slid by a further 0.6 Å, so its vector is now about [0.63 -0.63 0.5] in the conventional cell's three vectors, and its values aren't those of the ideal antiphase boundary.", "r²SCAN": 0.612, "PBEsol": 0.595, "RPBE": 0.559}, {"member": "ScAl (CsCl type)", "r²SCAN": 0.381, "PBEsol": 0.408, "RPBE": 0.316}]}]}